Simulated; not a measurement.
{"film": "amorphous In–Ga oxide (In:Ga = 3:1)", "defect": "one F in place of an O", "series": "F atoms in place of O in amorphous In–Ga oxide (In:Ga = 3:1), from site to site", "method": "Plane-wave PAW DFT in our DFT code, at the one k-point (¼, ¼, ¼) and at the film's own fixed lattice. r²SCAN found the structures, with the middle of a smooth cutoff at 330 eV in the searches and then at 540 eV. HSE06, DD-PBE0 and HISS are single points at those structures, at 510 eV. DD-PBE0 has 1/ε∞ = 0.255 of exact exchange, by the film's calculated ε∞, and HISS is a double range-separated hybrid. An even number of electrons was relaxed without spin, and then tested for a lower magnetic state in r²SCAN, but not in the hybrids. \"HSE06, relaxed\" is no single point, but has each structure converged again in HSE06. At each charge DFT relaxed starting structures about the site. Where a first round of those gave a form of the wanted sort, with an even number of electrons, a learned potential proposed more. The lowest form of that sort was taken, which needn't be the lowest in the cell. Where hops were searched, it then settled, step by step, into any lower minimum that it reaches with its charge kept, either over less than 0.2 eV or, if that minimum is no hop away, by a way no higher than its lowest hop. The film wasn't annealed about it. At +1 it's the ion F⁻ at the chosen O's site, or within 2.5 Å of it. At −1, r²SCAN searched for a form that traps two further electrons on metals, of which one lies within 4.2 Å of that site or of the ion. Where there is none, or the level (+1/−1) lies over the conduction edge, it's a shallow donor as far as this search shows, and any such trap is at most metastable. Its starts had the ion at or beside its site, so that form and level are for an ion that has had no time to diffuse away. Parting into a neutral vacancy and a distant ion is often lower, and is estimated apart, where both were calculated. That adds the vacancy's formation energy to that of the added ion that is its cell's lowest in r²SCAN, with no interaction or barrier. Charge 0 wasn't searched, since all three traps of one electron that we tested gave it to the band in a larger cell. A formation energy has the Fermi level at the same method's conduction edge, counts F from ½F₂ and O from ½O₂ at rest, and has Kumagai and Oba's correction for a charge's images. A level (q/q′) is the Fermi level at which those charges' lowest forms tie. Unless they say otherwise, levels are counted from the same method's conduction edge in the perfect cell, with its atoms at rest, so a positive one is in the band. The valence edge is that cell's highest filled level, and a level under it means that the holes would rather be in the band. Two charges' forms may lie at different places, and what is calculated from both then includes the energy of that move. The edges are from a 2×2×2 mesh through Γ. Electrons that spread over more than a quarter of the atoms are the band's, and give no value. Atoms' charges and spins, lengths and harmonic wavenumbers are r²SCAN's, the last with all but the defect's own atoms held. A free energy adds the ideal gases, those atoms' modes and an O₂'s spin states, less the chosen O's three modes for each O of the film that those atoms include or replace, and no other change in the film's vibrations or edges. To see whether the glass itself had relaxed, each of r²SCAN's forms was undone and relaxed, which can miss a gain. A form one hop away wasn't, and may include one. It's the end of a hop that was recorded, and others may end lower. In, Ga and Zn count as bonded to O, F or N within 2.65, 2.35 and 2.5 Å, and to Cl within 0.35 more. Two anions are bonded within 2.1 Å, or 2.3 with Cl. A metal's count of O leaves out an added O₂. Its bond to O is broken or made if it passes that length by 0.15 Å on both sides. Coordinates are in Å from the middle of the defect's anions, or from the O that has most of a lone hole, as are a form's distances to the chosen site and to other forms. The film's change leaves out any atom that is added or taken out, with its bonds.", "film's_making": "The film is modelled by 8 cubic, periodic and stoichiometric cells of 180 atoms, with no surface and no hydrogen of their own. A learned potential cooled each from a melt, at 10 K/ps from 1,900 to 700 K, at no pressure. r²SCAN relaxed the cells to zero pressure, though a cube keeps a shear stress of about 1 GPa, and aged them: it put a vacancy (neutral, and +2) or a proton at each O, or a hydride beside each metal atom, relaxed, undid that and relaxed again, and kept any form that was over 0.04 eV lower with no O–O or metal–metal bond. A wider search can still find lower ones. A sputtered or ALD film isn't made so, and its structure may differ.", "known_errors": "At 30 sites of ten such defects in three compositions, r²SCAN's search was repeated with up to twice the starts and other random shakes. Of their 55 forms, 51 kept their energy within 0.05 eV. The other four differed by 0.3 to 0.5 eV (20 to 35% of r²SCAN's mean gap), two each way, so a search can miss a lower form. The two that fell were among the five traps beside F or Cl, so the level (+1/−1) may well be too high, there by 0.15 eV. In cells four times as large, relaxed again in r²SCAN at the lower cutoff and with no new search, 55 formation energies moved by 0.13 eV, and 39 levels by 0.12 (root mean squares; both about 9% of that gap). Those of charged added O, of two holes and of two trapped electrons moved by up to 0.5. At the same structures, 16 r²SCAN levels differed in VASP by 0.04 eV, and 47 formation energies by 0.08 (root mean squares; 3 and 6% of that gap). From each method's conduction edge, 27 two-electron levels of added O, and of N, F or Cl in an O's place, lay on average 0.60 eV higher in r²SCAN than in the RPA with G₀W₀'s edge, and 0.42 higher in HSE06 (20 and 14% of G₀W₀'s gap). DD-PBE0's and HISS's differed from the RPA's by 2 and 4% of it (root mean squares).", "lab_check": "No energy or level of this defect in an amorphous film was compared with a measurement, so those and their trends with composition are unchecked. In crystals, the enthalpies of making ZnF₂ and GaF₃ from their metals' oxides and F₂, with O₂ given off, were compared with measured ones, at 298 K and with r²SCAN's harmonic modes. HSE06's were 2.5% off (0.05 eV for each F; a root mean square), within our bar of 0.2 eV, r²SCAN's and DD-PBE0's 3%, and HISS's 6%. In crystalline In₂O₃ and ZnO, r²SCAN's search found no form that traps further electrons. That agrees with measured films of In₂O₃ and (Mg,Zn)O, in which F is a shallow donor, though most of their F gives no carrier. HSE06's gap of amorphous InGaZnO₄ is 21% under measured ones, and DD-PBE0's and HISS's are 8 to 9% over.", "cell": {"atoms": "In54 Ga18 O108", "side_Å": 13.35, "film's_density_g/cm³": 6.51}, "site": "cell 3, site 144 (In2Ga), an O that was chosen at random, apart from its cell's others", "that_O_in_the_perfect_film": {"its_metals_(and_how_many_O_each_has)": "Ga at 1.82 Å (4 O), In at 2.23 Å (5 O), In at 2.24 Å (5 O)", "Bader_charge_e": -1.3, "electron's_potential_energy_over_the_mean_at_O_eV": -0.15, "atoms_within_3.5_Å_of_it_xyz": "O 0.00 0.00 0.00; Ga 1.70 -0.54 0.33; In -0.82 -0.25 -2.05; In -1.01 0.70 1.87; O -1.91 2.00 0.42; Ga -0.72 2.82 -0.75; O -2.66 -1.03 -1.07; O 1.73 -2.22 1.29; O -0.83 1.87 -2.34; O 2.71 -1.09 -1.12; O 2.81 0.44 1.44; O -2.76 -0.46 1.75; O 0.38 0.16 3.32; O 0.76 -1.00 -3.18; O 1.11 3.19 -0.60; O -0.03 -3.40 -0.68"}, "cell's_gap_eV": {"r²SCAN": 1.28, "HSE06": 2.26, "DD-PBE0": 3.0, "HISS": 3.2, "HSE06, relaxed": 2.31}, "calculated_static_permittivity_in_the_correction": 15.0, "charges": [{"charge": "+1", "starting_structures": "25", "it_is": "a fluoride ion", "its_anions": [{"atom": "F", "its_metals_(and_how_many_O_each_has)": "Ga at 1.85 Å (3 O), In at 2.33 Å (4 O)", "Bader_charge_e": -0.79}], "from_the_chosen_site_Å": 0.33, "film's_change": {"furthest_move": "In by 1.47 Å", "move_over_0.5_Å": "2 In", "bonds_broken": "4 In–O", "bonds_made": "4 In–O"}, "atoms_within_3.5_Å_xyz": "F 0.00 0.00 0.00; Ga 1.71 -0.68 0.19; In -1.29 0.64 1.84; O -2.02 1.88 0.28; In -1.23 -0.55 -2.53; O -2.58 -0.87 -1.03; O 1.52 -2.27 1.14; Ga -0.91 2.66 -0.98; O 2.72 0.42 1.23; O 2.45 -1.09 -1.42; O 0.20 0.06 3.13; O -1.03 1.64 -2.53; O 0.90 3.09 -0.83; O -2.87 -0.68 1.71", "its_own_atoms'_wavenumbers_cm⁻¹": [474, 197, 157], "formation_energy_eV": {"r²SCAN": -1.22, "HSE06": -1.29, "DD-PBE0": -0.97, "HISS": -1.17, "HSE06, relaxed": -1.24}, "of_which_the_images'_correction_in_r²SCAN_eV": 0.07, "to_add_for_a_free_energy_eV": {"against": "1 bar of F₂ and 0.2 bar of O₂", "100 °C": -0.06}}, {"charge": "−1", "starting_structures": "53, of which 37 shared their charge with a band, or had no bond to hold it", "it_is": "a fluoride ion, with two electrons trapped near it", "its_anions": [{"atom": "F", "its_metals_(and_how_many_O_each_has)": "In at 2.11 Å (5 O), Ga at 2.19 Å (3 O), In at 2.39 Å (6 O)", "Bader_charge_e": -0.81}], "trapped_electrons": {"of_the_highest_filled_level": "Ga with 3 O has 20% (and gains 0.60 e), Ga with 3 O has 17% (and gains 0.51 e)", "closest_of_those_metals": "Ga–Ga at 2.57 Å, against 4.28 in the perfect film"}, "from_the_chosen_site_Å": 1.54, "film's_change": {"furthest_move": "Ga by 1.45 Å", "move_over_0.5_Å": "1 Ga, 4 O and 1 In", "bonds_broken": "1 In–O and 1 Ga–O", "bonds_made": "4 In–O"}, "atoms_within_3.5_Å_xyz": "F 0.00 0.00 0.00; In -0.89 0.81 -1.73; Ga 1.64 1.14 0.91; In 1.48 -1.41 -1.24; O 1.63 -0.64 1.95; O 0.24 -2.61 0.04; O -2.68 0.29 -0.47; O 0.93 0.29 -2.63; O 2.77 0.27 -0.38; Ga 0.40 -2.13 1.82; O -1.38 -1.49 -2.33; Ga 0.19 3.10 0.14; In -2.85 -0.81 1.37; O -0.48 2.90 -1.60; O -1.47 2.87 0.99; O -1.21 -1.76 2.64", "its_own_atoms'_wavenumbers_cm⁻¹": [400, 246, 208], "trapped_electrons'_Kohn–Sham_level_from_the_conduction_edge_eV": {"r²SCAN": -0.44, "HSE06": -1.03, "DD-PBE0": -1.73, "HISS": -1.64, "HSE06, relaxed": -1.11}, "formation_energy_eV": {"r²SCAN": 2.02, "HSE06": 1.89, "DD-PBE0": 1.56, "HISS": 1.56, "HSE06, relaxed": 1.86}, "of_which_the_images'_correction_in_r²SCAN_eV": 0.08, "to_add_for_a_free_energy_eV": {"against": "1 bar of F₂ and 0.2 bar of O₂"}}], "between_the_charges'_forms_in_r²SCAN_Å": {"+1 and −1": 1.8}, "levels_from_the_conduction_edge_eV": {"(+1/−1)": {"r²SCAN": 1.62, "HSE06": 1.59, "DD-PBE0": 1.27, "HISS": 1.36, "HSE06, relaxed": 1.55}}, "stablest_of_these_charges_at_the_conduction_edge,_before_any_hop": {"r²SCAN": "+1", "HSE06": "+1", "DD-PBE0": "+1", "HISS": "+1", "HSE06, relaxed": "+1"}, "those_methods_agree_on_it": true, "formation_energy_of_this_site's_bare_vacancy,_before_any_settling_elsewhere,_by_charge_eV": {"+2": {"r²SCAN": 3.46, "HSE06": 3.54, "DD-PBE0": 4.2, "HISS": 4.61, "HSE06, relaxed": 3.59}, "0": {"r²SCAN": 3.74, "HSE06": 3.41, "DD-PBE0": 3.43, "HISS": 3.67, "HSE06, relaxed": 3.42}}, "energy_of_filling_it_from_½F₂,_with_electrons_at_the_conduction_edge_eV": {"from charge 0 to +1": {"r²SCAN": -4.96, "HSE06": -4.7, "DD-PBE0": -4.41, "HISS": -4.84, "HSE06, relaxed": -4.66}, "from charge +2 to +1": {"r²SCAN": -4.68, "HSE06": -4.82, "DD-PBE0": -5.17, "HISS": -5.78, "HSE06, relaxed": -4.83}}, "if_it_parts_into_that_vacancy_and_a_distant_ion": {"added_ions_compared_in_this_cell": 2, "formation_energy_of_the_lowest_at_−1_eV": {"r²SCAN": -2.83, "HSE06": -2.74, "DD-PBE0": -3.09, "HISS": -3.45, "HSE06, relaxed": -2.77}, "its_sum_with_the_neutral_vacancy's_eV": {"r²SCAN": 0.91, "HSE06": 0.67, "DD-PBE0": 0.34, "HISS": 0.22, "HSE06, relaxed": 0.65}, "that_sum_over_the_searched_form_at_−1_eV": {"r²SCAN": -1.11, "HSE06": -1.22, "DD-PBE0": -1.22, "HISS": -1.34, "HSE06, relaxed": -1.21}, "level_(+1/−1)_with_that_sum,_from_the_conduction_edge_eV": {"r²SCAN": 1.07, "HSE06": 0.98, "DD-PBE0": 0.66, "HISS": 0.69, "HSE06, relaxed": 0.94}}, "notes": ["At charge +1, this is the form into which it settled while its hops were searched, 0.03 eV under the first search's lowest in r²SCAN. ", "At charge −1, in r²SCAN, the highest filled level lies within 0.55 eV of the conduction edge, so in a larger cell the band may take its electrons.", "In r²SCAN, HSE06, DD-PBE0, HISS and relaxed HSE06 it's a shallow donor here, unless the ion can leave its site behind, and this form at −1 is at most metastable."], "note_on_the_runs": "A run of rough relaxations has up to four, with the time of all and the steps of the longest.", "run_times": ["rough r²SCAN relaxations of a search, in our DFT code, 39 runs (180 atoms): 115 to 3,981 s each on 4 vCPUs (AMD EPYC, AMD EPYC 9755, Intel Xeon).", "relaxations with a learned potential, and not DFT (180 atoms): 8 s on one shared H100.", "r²SCAN relaxation and single point, in our DFT code, 5 runs (180 atoms): 238 to 612 s each on 8 vCPUs (AMD EPYC, Intel Xeon).", "single points in HSE06, DD-PBE0, HISS, with the search for lower states, in our DFT code, 3 runs (180 atoms): 40 to 42 s each on one H100.", "HSE06 relaxation and single point, in our DFT code, 3 runs (180 atoms): 24 to 27 s each on one H100.", "r²SCAN force constants by finite differences, in our DFT code, 4 runs (180 atoms): 279 to 760 s each on 8 vCPUs (AMD EPYC, AMD EPYC 9755, Intel Xeon).", "the molecule F₂ in each method, with its modes, in our DFT code (2 atoms): 210 s on 8 vCPUs (AMD EPYC 9755).", "the molecule O₂ in each method, in our DFT code (2 atoms): 43 s on one H200.", "rough r²SCAN relaxations of a search, in our DFT code (180 atoms): 38 s on 8 vCPUs (AMD EPYC).", "single points in HSE06, DD-PBE0, HISS, with the search for lower states, in our DFT code (180 atoms): 824 s on 16 vCPUs (AMD EPYC).", "HSE06 relaxation and single point, in our DFT code (180 atoms): 433 s on 16 vCPUs (AMD EPYC).", "single points in r²SCAN, HSE06, DD-PBE0, HISS, with the search for lower states, in our DFT code (180 atoms): 4,662 s on 32 vCPUs (Intel Xeon).", "single points in HSE06, with the search for lower states, in our DFT code (180 atoms): 46 s on one H100."]}